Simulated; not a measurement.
{"formula": "Sr2Ni2Au", "space_group": "Immm", "property": "optical response and colour of a metal", "method": {"name": "r²SCAN", "program": "dft", "known_error": "In our tests on 21 metals, its reflectance near 633 nm missed the measured one by 4 percentage points in the median, but by 19 to 28 in copper, TiN and AuAl₂, and in an earlier test by 38 in VN."}, "notes": ["The spectrum is that of independent particles, without local fields or spin–orbit coupling. The free electrons' damping isn't calculated, but taken as 0.1 eV. The transitions between bands are smeared by 0.1 eV, and their lifetimes, which would smooth peaks and dips, are left out.", "A reflectance is a flat surface's at normal incidence, and the colour is that of its mirror reflection in daylight. They and ε are means over polarisations. The film is free-standing and has that mean ε, and the sunlight is AM1.5G. The sphere is far smaller than the wavelength, and a value for a range is a mean over photon energy.", "r²SCAN puts the filled d bands of Au too high, so any transitions from them begin too low, in a true metal by some tenths of an eV. These are the figures of the magnetic order that is given, and can change much with that order. The plasma energy and colour can be far off if the moments are false.", "The lowest plasmon is taken as the first energy at which ε₁ rises through zero with an ε₂ under 2, or under 5 if that zero is sharp. The strongest peak of energy loss can lie far higher. Over 8 eV ε₁ often grazes zero, so the plasmon can be many eV wide, and another zero could have counted. Its energy hasn't been tested against measurement."], "caution": "The crystal's structure or ground state is in some doubt; see the notes after the results.", "values": {"unscreened_plasma_energy_of_free_electrons_eV": 3.43, "least_unscreened_plasma_energy_over_polarisations_eV": 2.89, "polarisation_of_plasmon_and_onset": "along b", "lowest_plasmon_eV": 8.88, "interband_onset_eV": null, "reflectance_percent": {"450 nm": 50, "550 nm": 49, "633 nm": 51, "650 nm": 51}, "permittivity_at_633_nm": {"ε1": -0.84, "ε2": 16}, "interband_ε2": {"0.5 eV": 56, "0.75 eV": 34, "1 eV": 23, "1.25 eV": 23, "1.5 eV": 16, "2 eV": 15, "3 eV": 9.1, "5 eV": 3.5}, "plasmonic_quality_−ε1/ε2_at_633_nm": 0.05, "colour_CIELAB": {"L*": 76, "a*": 1, "b*": 0, "C*": 1}, "sunlight_absorbed_by_an_opaque_piece_percent": 46, "daylight_through_a_10_nm_film_percent": 32, "width_of_hyperbolic_range_eV": 0.0, "absorption_of_a_small_sphere_in_water_um2_per_um3": {"400 to 700 nm": 19, "700 to 1350 nm": 6.7}, "mean_interband_ε2_from_800_to_2500_nm": 28}, "structure": {"cell": {"a": 4.492, "b": 5.276, "c": 9.161}, "sites": [["Sr", "4i", 0, 0, 0.3027], ["Ni", "4g", 0, 0.2627, 0], ["Au", "2b", 0, 0.5, 0.5]], "relaxed_in": "r²SCAN", "starting_structure": "a guess, made by putting other elements into a known structure and scaling its cell"}, "ground_state": {"method": "r²SCAN", "program": "dft", "energy_above_hull_meV_per_atom": 142, "magnetic_order": "ferromagnetic", "kind_of_order_is_decided_in_this_method": false}, "notes_on_the_results": {"notes": ["The free electrons' plasma energy is 3.43 eV (3.6 along a, 3.7 along b and 2.9 along c). The plasmon is given for light polarised along b, where the crystal conducts best. That polarisation's ε₁ first rises through zero at 5.38 eV, but with an ε₂ of 2.9 that is too damped to count as a plasmon. With such a loss a zero counts only if its width is under a fifth of its energy, and this one's width is 2.19 eV. The lowest zero that is sharp, or has little loss, is the plasmon at 8.88 eV.", "Up to 8 eV, the mean ε₂ of the transitions between bands has a local peak of 56 at 0.5 eV. For light polarised along b, the ε₂ of the transitions between bands is already over 1 at 0.3 eV, the lowest energy that is looked at, so no onset is given. A clear window, in which it stays under 1 just above the plasmon, is looked for only where the plasmon lies under 5 eV.", "At 633 nm, by axis, ε is −2.3 + 17i along a, −4.8 + 17i along b and 4.6 + 14i along c. Depending on the polarisation, it reflects 53% along a, 57% along b and 43% along c, a contrast of 14 points.", "Between 0.5 and 5 eV, a small sphere of it in water absorbs with its most prominent peak at 4.62 eV, where its cross-section for each volume is 104 μm² per μm³ and ε is −2.2 + 2.8i for the polarisation that absorbs most. The sphere's plasmon needs ε₁ near −3.5 and a small ε₂.", "From 0.90 eV to 3.61 eV, ε₁ is negative for one polarisation and positive for another, and that is the widest of several such stretches. But to count as hyperbolic it has to be larger in size than ε₂ in both, and no such range is 0.05 eV wide. Within that stretch it comes nearest at 2.56 eV, where ε is −6.5 + 15i along a, −6.5 + 9.7i along b and 5.2 + 7.4i along c.", "The remaining notes are on the crystal's structure and ground state.", "The magnetic order is undecided, since the lowest states are too close to rank with confidence. DFT often gives a metal weak moments that the real one lacks, so this one's may not be real."]}, "run_times": {"this_property": ["r²SCAN single point with independent-particle optics (5 atoms, 784 k-points, 392-point k-mesh for the optics, 91 bands, k·p interpolation between the k-points, spin-polarised): 1.8 min on 4 vCPUs (AMD EPYC)."]}}